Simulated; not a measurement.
{"formula": "CuIn2", "space_group": "Fm-3m", "property": "orbital make-up of the electronic states", "method": {"name": "r²SCAN, with Löwdin's projections of the states", "program": "our DFT code", "known_error": "In our tests on 61 crystals, our DFT code and VASP agreed within 0.05 eV on a centre and 1 point on a share nine times in ten, but another choice of orbitals often changes a share by 10 to 60% of itself, and typically moves a centre by 0.1 eV, or by 0.3 for an early metal's d and 0.7 for a metal's p."}, "notes": ["Our DFT code projects the states on free atoms' orbitals, made orthogonal by Löwdin's method, and our own script averages over energy, so counts and shares are approximate.", "A shell's centre is the mean energy of the middle 80% of its filled states, over all its element's atoms, and its marks are the means around their 10% and 90% points. Its count includes its share of the bonds, so a formally empty shell has one too.", "Energies are from the Fermi level, and states are counted down to −12 eV, or −17 for In 5s and In 5p. A shell may have gaps between its marks, so its centre is a mean and needn't be a level. Weight in a distant band can pull a mark far out, and the centre too.", "Densities of states are of both spins, and are converged to about 5%, except beside narrow peaks and in dips. Those at the Fermi level are averaged over about 0.1 eV, so beside a steep edge they take in its tail.", "The rest of the states lies in shells that aren't named, such as most elements' outer s, or in no orbital, as between the atoms. Most metals' empty p shells aren't projected on, so their neighbours' counts and shares take in part of that weight.", "These states are calculated without spin–orbit coupling, which would split In 5p."], "caution": "The crystal's structure or ground state is in some doubt; see the notes after the results.", "structure": {"cell": {"a": 6.295}, "sites": [["Cu", "4a", 0, 0, 0], ["In", "8c", 0.25, 0.25, 0.25]], "relaxed_in": "r²SCAN", "starting_structure": "a calculated one from the Alexandria database"}, "values": {"filled_shells": {"Cu 3d": {"electrons_per_atom": 9.7, "centre_eV": -3.56, "lower_mark_eV": -4.2, "upper_mark_eV": -2.9}, "In 5s": {"electrons_per_atom": 1.2, "centre_eV": -5.64, "lower_mark_eV": -8.8, "upper_mark_eV": -1.4}, "In 5p": {"electrons_per_atom": 2.1, "centre_eV": -3.41, "lower_mark_eV": -7.6, "upper_mark_eV": -0.6}}, "states_at_the_fermi_level_per_eV_per_atom": 0.32, "mean_states_per_eV_per_atom_in_ranges_from_the_fermi_level": {"−1.5 to 0 eV": 0.35, "−0.3 to 0 eV": 0.33, "0 to 0.3 eV": 0.32, "0 to 1.5 eV": 0.31}, "shares_at_the_fermi_level_percent": {"In 5p": 65, "In 5s": 19, "Cu 3d": 8, "the rest": 8}, "states_at_the_fermi_level_per_eV_per_atom_of_its_element": {"Cu 3d": 0.079, "In 5s": 0.09, "In 5p": 0.31}}, "ground_state": {"method": "r²SCAN", "program": "our DFT code", "energy_above_hull_meV_per_atom": 0, "magnetic_order": "none"}, "notes_on_the_results": {"notes": ["Within 1.5 eV of the Fermi level the density of states, per eV and atom and averaged over about 0.1 eV, is highest (0.42) at the lower end of that range. Within 1.5 eV of the Fermi level it is lowest (0.29) at +1.35 eV.", "The remaining notes are on the crystal's structure and ground state.", "Learned potentials relaxed some other structures of this formula and put them higher, and DFT didn't calculate them, so one may still be lower."]}, "run_times": {"this_property": ["Our DFT code, r²SCAN single point with density of states (3 atoms, 10×10×10 k-mesh, 18×18×18 k-mesh for the density of states): 8 s on 4 vCPUs (AMD EPYC)."]}}